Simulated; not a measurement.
{"formula": "C8H6N2O5W", "space_group": "P-1", "property": "electric field gradients and quadrupole couplings", "method": {"name": "r²SCAN+rVV10", "program": "dft", "known_error": "In our tests on 74 crystals, 83 quadrupole couplings of various elements lay typically 10% from the measured ones, and within 25% four times in five, though small ones can be far off."}, "notes": ["The gradients are for atoms at rest. Vzz is the tensor's principal value of largest size. A coupling is the size of eQVzz/h, for the isotope's tabulated quadrupole moment Q (Stone, IAEA, INDC(NDS)-0833, 2021). A site's number counts its element's sites in the structure's order.", "Spin–orbit coupling is left out, which can move the gradients at and beside W. In our tests it moved some heavy elements' by next to nothing, and Bi's in Bi₂Se₃ by over half.", "We haven't compared a gradient at W with measurement, so the known error doesn't cover it.", "Our tests had no ²H, and no ¹⁴N in a molecule. Where water or a CH₃, NH₃ or NH₄ group turns, a measured coupling is an average, and can be far smaller.", "The remaining notes are on the crystal's structure and ground state.", "In a crystal of molecules, the gap in r²SCAN+rVV10 was typically 35 to 45% narrower than by G₀W₀ in our tests."], "caution": "Some of these results are doubtful; see the notes after them.", "values": {"sites": {"W": {"Vzz_1e21_V_per_m2": -2.72, "asymmetry": 0.76}, "C1": {"Vzz_1e21_V_per_m2": 5.1, "asymmetry": 1.0}, "C2": {"Vzz_1e21_V_per_m2": -6.69, "asymmetry": 0.09}, "C3": {"Vzz_1e21_V_per_m2": -6.8, "asymmetry": 0.09}, "C4": {"Vzz_1e21_V_per_m2": 2.89, "asymmetry": 0.36}, "C5": {"Vzz_1e21_V_per_m2": -6.38, "asymmetry": 0.03}, "C6": {"Vzz_1e21_V_per_m2": 2.82, "asymmetry": 0.39}, "C7": {"Vzz_1e21_V_per_m2": -6.81, "asymmetry": 0.08}, "C8": {"Vzz_1e21_V_per_m2": -6.71, "asymmetry": 0.05}, "O1": {"Vzz_1e21_V_per_m2": -1.21, "asymmetry": 0.78, "isotope": "17O", "quadrupole_coupling_size_MHz": 0.749, "highest_NQR_line_MHz": 0.206}, "O2": {"Vzz_1e21_V_per_m2": -1.54, "asymmetry": 0.74, "isotope": "17O", "quadrupole_coupling_size_MHz": 0.954, "highest_NQR_line_MHz": 0.264}, "O3": {"Vzz_1e21_V_per_m2": 0.45, "asymmetry": 0.88, "isotope": "17O", "quadrupole_coupling_size_MHz": 0.28, "highest_NQR_line_MHz": 0.076}, "O4": {"Vzz_1e21_V_per_m2": -1.36, "asymmetry": 0.77, "isotope": "17O", "quadrupole_coupling_size_MHz": 0.844, "highest_NQR_line_MHz": 0.232}, "O5": {"Vzz_1e21_V_per_m2": 0.61, "asymmetry": 0.84, "isotope": "17O", "quadrupole_coupling_size_MHz": 0.379, "highest_NQR_line_MHz": 0.103}, "N1": {"Vzz_1e21_V_per_m2": -8.26, "asymmetry": 0.28, "Vzz_axis": "at 86° to the line to its nearest atom, an H", "isotope": "14N", "quadrupole_coupling_size_MHz": 4.08, "highest_NQR_line_MHz": 3.34}, "N2": {"Vzz_1e21_V_per_m2": -8.04, "asymmetry": 0.33, "Vzz_axis": "at 85° to the line to its nearest atom, an H", "isotope": "14N", "quadrupole_coupling_size_MHz": 3.97, "highest_NQR_line_MHz": 3.31}, "H1": {"Vzz_1e21_V_per_m2": 2.72, "asymmetry": 0.04, "isotope": "2H", "quadrupole_coupling_size_MHz": 0.188, "highest_NQR_line_MHz": 0.143}, "H2": {"Vzz_1e21_V_per_m2": 2.72, "asymmetry": 0.04, "isotope": "2H", "quadrupole_coupling_size_MHz": 0.188, "highest_NQR_line_MHz": 0.143}, "H3": {"Vzz_1e21_V_per_m2": 3.71, "asymmetry": 0.16, "isotope": "2H", "quadrupole_coupling_size_MHz": 0.256, "highest_NQR_line_MHz": 0.203}, "H4": {"Vzz_1e21_V_per_m2": 3.67, "asymmetry": 0.17, "isotope": "2H", "quadrupole_coupling_size_MHz": 0.254, "highest_NQR_line_MHz": 0.201}, "H5": {"Vzz_1e21_V_per_m2": 2.72, "asymmetry": 0.04, "isotope": "2H", "quadrupole_coupling_size_MHz": 0.188, "highest_NQR_line_MHz": 0.143}, "H6": {"Vzz_1e21_V_per_m2": 2.67, "asymmetry": 0.04, "isotope": "2H", "quadrupole_coupling_size_MHz": 0.184, "highest_NQR_line_MHz": 0.14}}}, "structure": {"cell": {"a": 6.53, "b": 8.466, "c": 9.895, "alpha": 96.81, "beta": 105.18, "gamma": 99.29}, "sites": [["W", "2i", 0.133, 0.1785, 0.2912], ["C", "2i", 0.0286, 0.0835, 0.7631], ["C", "2i", 0.0569, 0.7825, 0.8952], ["C", "2i", 0.0905, 0.7476, 0.6185], ["C", "2i", 0.0801, 0.3674, 0.7827], ["C", "2i", 0.2984, 0.4075, 0.3299], ["C", "2i", 0.2883, 0.3221, 0.8696], ["C", "2i", 0.305, 0.1348, 0.4823], ["C", "2i", 0.3566, 0.1207, 0.1966], ["O", "2i", 0.1687, 0.7545, 0.997], ["O", "2i", 0.2137, 0.6959, 0.5708], ["O", "2i", 0.3972, 0.5381, 0.3456], ["O", "2i", 0.4013, 0.1098, 0.5902], ["O", "2i", 0.4868, 0.0967, 0.1417], ["N", "2i", 0.0555, 0.7926, 0.2837], ["N", "2i", 0.2226, 0.1457, 0.8551], ["H", "2i", 0.002, 0.4332, 0.8497], ["H", "2i", 0.1083, 0.4391, 0.7022], ["H", "2i", 0.2118, 0.8053, 0.3396], ["H", "2i", 0.3303, 0.0758, 0.8881], ["H", "2i", 0.3363, 0.379, 0.9812], ["H", "2i", 0.4239, 0.3525, 0.8258]], "relaxed_in": "r²SCAN+rVV10", "starting_structure": "a measured one from the Crystallography Open Database"}, "ground_state": {"method": "r²SCAN+rVV10", "program": "dft", "energy_above_hull_meV_per_atom": 375, "magnetic_order": "none"}, "notes_on_the_results": {"notes": ["By Löwdin's projections, N1's p orbital along the axis of Vzz holds 1.61 electrons, and the two across it 1.22 each on average; N2's p orbital along the axis of Vzz holds 1.61 electrons, and the two across it 1.22 each on average. These counts move charge from anions to cations, so they compare only between sites with like neighbours, and to about 0.03 electron. In our tests such counts followed large changes of a gradient, but not always those of about 10%.", "Where the asymmetry is near 1, Vzz's sign and axis say little.", "The remaining notes are on the crystal's structure and ground state.", "Its volume ends 5% smaller than in the measured structure from which it began. The calculation leaves out thermal and zero-point expansion."]}, "run_times": {"this_property": ["r²SCAN+rVV10 single point with electric field gradients (44 atoms, 84 k-points): 25 s on 16 vCPUs (AMD EPYC).", "r²SCAN+rVV10 single point (44 atoms, 84 k-points): 31 s on 16 vCPUs (AMD EPYC).", "Together these used 15 vCPU-minutes."]}}